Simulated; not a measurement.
{"formula": "LaTaO4", "space_group": "P2_1/c", "property": "barrier to an ion's migration", "of": {"ion": "O", "charge": -2, "mechanism": "vacancy", "path": "the easiest that leads in all three directions"}, "method": {"name": "r²SCAN in a supercell, on paths from nudged elastic bands in the learned potential PET-OMat", "program": "The DFT code, with UPET 0.3.1 and ASE 3.30 for the paths", "known_error": "For doubly charged ions in crystals without moments we have compared only four barriers with measurements, which plain r²SCAN missed by 0.1 to 0.3 eV, three of them too low."}, "notes": ["The barrier is the least energy, above the lowest form of one isolated vacancy, at which the hops that were found join into one network in three directions. The energy to make the vacancy, its binding to other defects, and zero-point motion are left out.", "The potential's own figures come from structures that the learned potential PET-OMat relaxed and DFT didn't. The potential was trained on PBE, and has no notion of charge.", "Within one search, any second potential only recalculates the energies, with no atom moved, and its figures aren't given here.", "An element's sites are numbered in the order in which the structure lists them.", "The search follows a limited number of forms and hops, and can miss a lower path.", "Fixed settings of the search for hops, unless a run says otherwise: BFGS relaxes the defect's forms to 0.015 eV/Å or for 150 steps, whichever comes first. Each hop is first relaxed halfway along, in up to 5 of the roomiest ways past the atoms in between. Only hops that may bear on a barrier, and a few more, get a band, by one of those ways. Another way gets one only if its middle lies below that band's top, so a lower way can be missed. A band starts with 5 to 9 images between its ends, and has springs of 1 eV/Å² and the improved tangent. FIRE moves it to 0.3 eV/Å or for 25 steps, and then, with its top image climbing and looser limits for the others, to 0.04 eV/Å or for 80 steps. A band that passes a resting place is split there. A top image that hasn't settled is then moved on its own, by BFGS. A hop is given up if its ends relax to other places, if over 0.12 eV/Å is left on its top image, or if an atom jumps over 2.2 Å between images. In a larger cell BFGS relaxes each form and saddle to 0.01 eV/Å or for 110 steps, with a saddle kept from moving along its band. Any band still running 120 minutes into the search is stopped, and so is any relaxation at 180 minutes.", "Fixed settings of DFT's correction of a hop: it takes up to 10 quasi-Newton steps, which start from the potential's force constants and move no atom over 0.2 Å. They end once the next is predicted to change the energy by under 0.02 eV, or 0.06 after the last that is allowed, and that change is added. A saddle whose first forces reach 0.15 eV/Å (rms) is also tested by a step off it, if any step is left.", "The values leave out spin–orbit coupling.", "The remaining notes are on the crystal's structure and ground state.", "In a wide-gap oxide of Ti, V, Nb, Ta, Mo or W, the gap in r²SCAN is typically 0 to 15% below the measured edge of absorption, by our tests."], "caution": "Some of these results are doubtful; see the notes after them.", "structure": {"cell": {"a": 7.67, "b": 5.576, "c": 7.822, "beta": 101.4}, "sites": [["La", "4e", 0.1552, 0.2275, 0.4027], ["Ta", "4e", 0.3329, 0.7344, 0.197], ["O", "4e", 0.1183, 0.5171, 0.1686], ["O", "4e", 0.1649, -0.01, 0.1368], ["O", "4e", 0.332, 0.6662, 0.9479], ["O", "4e", 0.4474, 0.083, 0.7894]], "relaxed_in": "r²SCAN", "starting_structure": "a measured one from the Crystallography Open Database"}, "values": {"barrier_in_all_three_directions_eV": 0.99, "hops_calculated_in_DFT": [{"between": "O2 and O3", "length_Å": 2.8, "saddle_above_the_lowest_form_eV": 0.65}, {"between": "O2 and O3", "length_Å": 2.66, "direction": "along ⟨112⟩", "saddle_above_the_lowest_form_eV": 0.73}, {"between": "O1 and O1", "length_Å": 2.9, "saddle_above_the_lowest_form_eV": 0.99}], "energy_above_the_lowest_form_eV": {"O1": 0.0, "O2": 0.21, "the split form on O2/O4": 0.24, "O3": 0.34, "O4": 0.58}, "neighbours_of_the_moving_ion": {"at_the_limiting_saddle": "2 La at 2.19 Å and 2 Ta at 3.16 Å", "nearest_other_atom_there": "O at 2.84 Å", "nearest_La_there_had_they_not_moved": "1.99 Å", "nearest_La_when_it_is_on_its_lattice_site": "3 at 2.37 to 2.55 Å"}, "by_the_learned_potential_alone": {"barrier_in_all_three_directions_without_size_correction_eV": 0.99, "energies_along_the_limiting_hop_without_size_correction_eV": [0.0, 0.12, 0.71, 0.99, 0.7, 0.13, 0.01], "limiting_hop_bows_by_Å": 0.0}}, "ground_state": {"method": "r²SCAN", "program": "dft", "energy_above_hull_meV_per_atom": 0, "magnetic_order": "none"}, "notes_on_the_results": {"notes": ["The supercell has 48 atoms and repeats every 9.5 Å, with the crystal's lattice held. The vacancy is made by removing O²⁻, against a uniform background charge, so no polaron goes with it. PET-MAD was tried first, but didn't reach the saddle of a hop that might decide the barrier.", "As the potential relaxes it in this supercell, without DFT, the vacancy is lowest at O1. It is 0.06 eV higher at O2; 0.25 eV higher at O3; 0.26 eV higher at O4; and 0.29 eV higher when split, with one O between two empty sites, O2 and O4, that lie 2.94 Å apart (that O has 2 Ta at 1.98 to 2.05 Å and 2 La at 2.93 to 3.01 Å).", "The path also needs 3 other kinds of hop, with lower saddles, which this calculation left to the potential.", "The barrier isn't corrected for the strain between the defect and its periodic copies, which is often worth 0.1 eV. The potential's correction, from a cell of 288 atoms (16.4 Å), wasn't applied, since the potential misses r²SCAN's energy for a form or saddle here by over 0.2 eV. By a sum over point charges, the charge's interaction with its copies makes the barrier too high by about 0.8 eV divided by the static permittivity, which wasn't calculated.", "On the potential's vacancy and saddle, r²SCAN found forces of 0.34 eV/Å (rms). Relaxing them in r²SCAN moved atoms by up to 0.10 Å. That took 2 steps for the vacancy and 1 step for the saddle.", "Of 48 candidate hops, the potential has a finished band for 30. With no correction for the cell's size, it has the limiting hop's top at 0.99 eV. The lowest hops that this calculation left to the potential are one from O2 to the split form on O2/O4, of 1.24 Å, with its top at 0.28 eV; one from O1 to the split form on O2/O4, in which 2 atoms move together, by 2.58 and 1.93 Å, at 0.47 eV; one from O1 to O2, of 2.68 Å, at 0.49 eV. Those with no finished band include one from the split form on O2/O4 to O4, in which 2 atoms move, by 3.36 and 1.93 Å, whose roughly relaxed middle lies at 1.59 eV.", "The easiest path, which crosses the crystal along b, takes 0.46 eV, by a calculation that rests partly on structures which only the potential relaxed."]}, "run_times": {"this_property": ["The learned potential PET-MAD, relaxations and nudged elastic bands for a vacancy's hops, then single points of the smaller cell in PET-OMat (47 atoms, at least 23 paths, minima and saddles relaxed again with 287 atoms): 76 min on 16 vCPUs (AMD EPYC).", "The learned potential PET-OMat, relaxations and nudged elastic bands for a vacancy's hops, then single points of the smaller cell in PET-MAD (47 atoms, at least 30 paths, minima and saddles relaxed again with 287 atoms): 23 min on 16 vCPUs (AMD EPYC).", "The learned potential PET-OMat, finite-difference Hessian to precondition DFT's steps, 8 runs (47 atoms): 23 to 33 s each on 4 vCPUs (AMD EPYC), summing to 3.9 min.", "r²SCAN single point, 27 runs (47 atoms, 1 k-point, charged cell): 10 to 19 s each on 4 vCPUs (AMD EPYC), summing to 6.0 min.", "Together these used 27 vCPU-hours."]}}